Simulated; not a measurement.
{"formula": "BaVO3Cl", "space_group": "Pnma", "property": "Bader charges", "method": {"name": "r²SCAN, with Bader's analysis of the density", "program": "our DFT code", "known_error": "In our tests on over 100 crystals, our DFT code's and VASP's mean charges of an element differed by 0.01 e in the median, and by about 0.3 e at most, in perchlorates, where our DFT code's match a calculation with all the electrons."}, "notes": ["Sites are numbered by element in the order of the structure's list, and are given only where an element's atoms differ by 0.05 e or more.", "A Bader charge is not an oxidation state: in a salt it's usually smaller, and in an alloy it also counts how the atoms share the space.", "Our own script averages the atoms' charges, and gives any maximum of the density on a bond between two like atoms of a non-metal or metalloid to those atoms.", "The remaining notes are on the crystal's structure and ground state.", "In our tests on thirteen oxides of pentavalent V, the gap in r²SCAN was from 13% narrower than the measured one to 30% wider, and more often wider."], "structure": {"cell": {"a": 10.516, "b": 5.271, "c": 7.387}, "sites": [["Ba", "4c", 0.1958, 0.25, 0.0972], ["V", "4c", 0.0428, 0.25, 0.5485], ["O", "4c", 0.143, 0.25, 0.7142], ["O", "8d", 0.0932, 0.5073, 0.4058], ["Cl", "4c", 0.3956, 0.25, 0.4251]], "relaxed_in": "r²SCAN", "starting_structure": "a calculated one from the Materials Project"}, "values": {"mean_charges_e": {"Ba": 1.66, "V": 2.27, "O": -1.05, "Cl": -0.78}, "charges_of_unlike_sites_e": {"O1": -0.91, "O2": -1.12}, "mean_basin_volumes_Å3": {"Ba": 23.8, "V": 7.0, "O": 14.5, "Cl": 27.9}}, "ground_state": {"method": "r²SCAN", "program": "our DFT code", "energy_above_hull_meV_per_atom": 0, "magnetic_order": "none"}, "run_times": {"this_property": ["Our DFT code, r²SCAN single point with Bader charges (24 atoms, 96 k-points): 10 s on 16 vCPUs (AMD EPYC)."]}}